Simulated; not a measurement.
{"formula": "La3CoWO6S3", "space_group": "P6_3/m", "property": "doping limits", "method": {"name": "r²SCAN supercells of the charged native defects, at one k-point, corrected for their size, and set against HSE06's band edges", "program": "VASP 6.6.1, with our DFT code for the band edges and the permittivity, and pydefect 0.10.1 for the correction", "known_error": "Where two crystals' limits differed by 0.75 eV or more, the one with the lower value had reached the higher measured carrier density in 26 of 26 p-type pairs, mostly against three oxides, and 36 of 47 n-type ones, and in wide gaps the limits can be too hopeful by 0.7 eV or more."}, "notes": ["A limit is the Fermi level at which the first of these native defects costs nothing, and says nothing of whether a dopant dissolves or is shallow.", "The remaining notes are on the crystal's structure and ground state.", "The gap in r²SCAN is typically 20 to 30% too narrow, by our tests."], "caution": "Some of these results are doubtful; see the notes after them.", "structure": {"cell": {"a": 9.385, "c": 5.539}, "sites": [["La", "6h", 0.4055, 0.09, 0.25], ["Co", "2b", 0, 0, 0], ["W", "2c", "1/3", "2/3", 0.25], ["O", "12i", 0.1626, 0.5265, 0.0259], ["S", "6h", 0.0441, 0.8318, 0.25]], "relaxed_in": "r²SCAN", "starting_structure": "a calculated one from the Alexandria database"}, "values": {"host_band_gap_eV": 1.98, "p_type_limit_above_valence_band_eV": 0.15, "n_type_limit_below_conduction_band_eV": 0.28, "growth_for_these_limits": "the best for each doping", "are_only_lower_bounds": true}, "ground_state": {"method": "r²SCAN", "program": "our DFT code", "energy_above_hull_meV_per_atom": 0, "magnetic_order": "none"}, "notes_on_the_results": {"notes": ["The limits are from vacancies of La, Co, W, O and S; the vacancy of a whole WO₆ ion; interstitial La, Co, W, O and S; the antisites O on La, O on Co, O on W, S on La, S on Co, S on W, La on O, La on S, Co on O, Co on S, W on O, W on S, W on La, W on Co, La on W and Co on W. Net charges are in brackets, with any spin. With its electrons paired, each is taken at its usual charges, or, if it has none, at growing charges of both signs, up to one that is too great for it, and beyond 4 only as far as its ions' full charges lead. Unpaired electrons are tried where one of those states has a level for them. A listed state needn't be the defect's stable one anywhere in the gap, and at a high charge may include carriers that the host traps beside it. High spins are tried on an added Co atom, but seldom on those around a defect. No molecular ion was calculated as an interstitial. The supercell has 84 atoms, and its images lie 10.9 Å apart. There, at one mean-value k-point, away from Γ, VASP relaxed 241 defect structures with PBEsol, and then, with r²SCAN, each defect's best at each charge that it held. A relaxation stops, often at its first step in the second functional, once it is predicted to gain under 4 meV more in the first or 8 meV in the second, and that gain is counted. One that runs out of steps may have up to 50 meV left. The size correction (after Kumagai and Oba) uses a static permittivity of 22 to 25 by axis.", "Aligned by the mean electrostatic potential, HSE06's valence-band top lies 0.27 eV below r²SCAN's, and its conduction-band bottom 0.44 eV above r²SCAN's, whose gap is 1.26 eV with the supercell's settings. These values leave out spin–orbit coupling, which hardly changes the ground state's gap. HSE06 may make the gap of a non-magnetic compound of Co far too wide, as it does that of pyrite, FeS₂, by over 1 eV, and the limits then too deep. The chemical potentials are bounded by the crystal's competing phases, calculated in our DFT code with r²SCAN at 0 K, and by O₂ at 1000 K and 1 bar, with free energies from CODATA and the NIST-JANAF tables. Any lower form of its own formula is ignored.", "p-type limit: 0.15 eV, counted from the valence-band top into the gap. With the Fermi level there, the O vacancy (2+) costs nothing. By HSE06's edges that is too near the edge to tell whether p-type doping is hindered. This is in the growth that favours p-type doping most, with chemical potentials, counted from the elements at 0 K, of −6.56 eV for La, −1.38 eV for Co, −3.04 eV for W, −2.25 eV for O and 0.00 eV for S, in equilibrium with elemental S, solid La₂W₂O₉ (structure by analogy), solid CoS₂ from the Materials Project and solid La₂O₂(SO₄) from the Materials Project. The limit depends on how stable solid La₂W₂O₉ really is, for which only a predicted structure was used.", "In that growth, with the Fermi level at the valence-band top, the formation energies, in the order in which the donors would pin it, are −0.30 eV for the O vacancy (2+), −0.02 eV for W on Co (3+), 0.06 eV for W on Co (2+, spin 1/2), 0.21 eV for the S vacancy (2+), 0.45 eV for W on Co (+, spin 1), 3.02 eV for the WO₆ vacancy (6+), 0.54 eV for the S vacancy (+, spin 3/2), 1.74 eV for W on La (3+), 4.26 eV for interstitial W (6+), 2.39 eV for Co on O (3+, spin 1), 4.79 eV for W on O (6+), 4.10 eV for interstitial W (5+, spin 1/2), 2.84 eV for interstitial Co (3+), 5.08 eV for W on O (5+, spin 1/2), 5.13 eV for La on S (5+), 2.15 eV for interstitial Co (2+, spin 3/2), 4.34 eV for interstitial W (4+), 6.75 eV for W on S (6+), 5.80 eV for La on O (5+), 4.93 eV for La on S (4+, spin 1/2), 3.71 eV for Co on S (3+, spin 2), 1.25 eV for S on Co (+), 6.34 eV for W on S (5+, spin 1/2), 2.64 eV for W on La (2+, spin 1/2), 4.73 eV for interstitial W (3+, spin 1/2), 6.31 eV for W on O (4+, spin 1), 3.26 eV for Co on O (2+, spin 5/2), 7.06 eV for W on S (4+, spin 1), 3.53 eV for Co on S (2+, spin 1/2), 5.49 eV for La on S (3+, spin 1), 6.12 eV for interstitial La (3+), 6.98 eV for W on O (3+, spin 1/2), 7.21 eV for W on S (3+, spin 3/2), 2.62 eV for interstitial Co (+, spin 1), 2.71 eV for S on La (+), 5.44 eV for interstitial W (2+, spin 1), 6.02 eV for W on S (2+, spin 2), 6.08 eV for La on S (2+, spin 3/2), 3.14 eV for O on Co (+), 4.05 eV for Co on O (+, spin 2), 4.24 eV for Co on S (+, spin 2), 8.71 eV for W on O (2+), 6.55 eV for interstitial W (+, spin 1/2), 7.24 eV for W on S (+, spin 1/2) and 7.62 eV for La on S (+). Where a defect costs more at a greater charge, by these energies it never takes that charge with the Fermi level in the gap. Around the O vacancy (2+), its nearest W (at first 1.93 Å away) moves about 0.25 Å outwards.", "n-type limit: 0.28 eV, counted from the conduction-band bottom into the gap. With the Fermi level there, the Co vacancy (3−) costs nothing. By HSE06's edges that is too near the edge to tell whether n-type doping is hindered. This is in the growth that favours n-type doping most, with chemical potentials, counted from the elements at 0 K, of −4.95 eV for La, 0.00 eV for Co, −0.56 eV for W, −3.16 eV for O and −1.08 eV for S, in equilibrium with elemental Co, solid WS₂ from the Materials Project, solid La₂O₂S from the Materials Project and solid La₂W₂O₉ (structure by analogy).", "In that growth, with the Fermi level at the conduction-band bottom, the formation energies, in the order in which the acceptors would pin it, are −0.84 eV for the Co vacancy (3−), 0.16 eV for the Co vacancy (2−, spin 1/2), 1.21 eV for the La vacancy (3−), 1.56 eV for La on W (3−), 1.64 eV for O on Co (3−), 3.75 eV for the W vacancy (6−), 2.07 eV for S on Co (3−), 1.43 eV for interstitial O (2−), 2.35 eV for Co on W (3−, spin 1), 2.06 eV for Co on S (2−, spin 5/2), 3.11 eV for O on La (3−), 2.30 eV for the La vacancy (2−, spin 1/2), 3.56 eV for S on La (3−), 7.71 eV for O on W (6−), 2.66 eV for Co on O (2−, spin 3/2), 8.33 eV for O on W (4−), 4.17 eV for W on S (2−, spin 2), 4.42 eV for S on La (2−, spin 1/2), 4.76 eV for S on W (2−), 2.38 eV for Co on S (−, spin 2), 2.80 eV for interstitial S (−, spin 1/2), 3.08 eV for Co on O (−, spin 2), 3.60 eV for S on Co (−, spin 1), 4.64 eV for O on Co (−), 5.06 eV for S on La (−), 5.82 eV for W on S (−, spin 1/2) and 8.91 eV for O on La (−). For a lower form of O on Co (−) there is only a rough estimate from PBEsol, by which it would pin the Fermi level later. Around the Co vacancy (3−), its 6 nearest S (at first 2.29 Å away) move about 0.2 Å outwards, and its 2 nearest Co (at first 2.77 Å away) move about 0.15 Å inwards.", "O on La (+), O on Co (3+), O on Co (2+), O on W (2+), O on W (+), S on La (3+), S on La (2+), S on Co (3+), S on Co (2+), S on W (2+), S on W (+), Co on O (5+), Co on O (4+), Co on S (5+), Co on S (4+), W on O (8+), W on O (7+), W on S (8+), W on S (7+) and O on W (2−) are left out, since each doesn't hold that charge here, and takes electrons from the valence band or from distant atoms. La on O (+), La on O (3+), the S vacancy (2−), the S vacancy (−), interstitial S (2−), O on La (5−), O on La (4−), O on Co (5−), O on Co (4−), O on W (8−), O on W (7−), S on La (5−), S on La (4−), S on Co (5−), S on Co (2−), S on Co (4−), S on W (4−), S on W (3−), La on O (−), La on S (−), Co on O (3−), Co on S (3−), W on O (2−), W on O (−), W on S (4−) and W on S (3−) are left out, since each doesn't hold that charge here, and gives electrons to the conduction band or to distant atoms. Co on W (2−) is left out, since it gave no energy, so a limit may in truth lie deeper in the gap. Whether a defect holds a charge was tested only in PBEsol or r²SCAN, so a state that is left out might be held with the Fermi level between r²SCAN's band edge and HSE06's. Both limits lie beyond r²SCAN's own band edges, so such a state could pin the Fermi level sooner. Co on La wasn't calculated, being neutral at the ions' usual charges. But such an added ion may take another charge, so a limit may be too hopeful. One of the runs for each of S on Co (3+) and S on La (3−) gave no usable energy, so a cheaper form may have been missed. A hole or an electron in a wide orbital that is made of a band's own states is taken to move with that band's edge from r²SCAN to HSE06. The formation energies above include that change, which is 0.89 eV for W on O (2+) and 0.44 eV for Co on S (2−, spin 5/2).", "A self-trapped hole in the perfect crystal, which isn't counted here, costs nothing with the Fermi level 0.32 eV above the valence-band top, so by this method it pins the Fermi level there first."]}, "run_times": {"this_property": ["Our DFT code, HSE06 single point with band energies (28 atoms, 45 k-points, bands at 3 k-points): 6.4 min on 16 vCPUs (AMD EPYC).", "Our DFT code, r²SCAN single point with band energies (28 atoms, 54 k-points, bands at 4 k-points): 25 s on 4 vCPUs (AMD EPYC).", "Our DFT code, r²SCAN DFPT Γ-point phonons, permittivity and Born charges with their ground state (28 atoms, 96 k-points, further k-points of its own for the field's response): 2.5 min on 16 vCPUs (AMD EPYC).", "pydefect, finite-size charge corrections, 346 runs: 1 to 4 s each on 4 vCPUs, summing to 13 min.", "Its runs, timed or not, include those on the perfect crystal, and any on an element, but not those behind its hull of competing phases."]}}